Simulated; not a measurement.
{"formula": "AgSnTeS4", "space_group": "Imma", "property": "electric field gradients and quadrupole couplings", "method": {"name": "r²SCAN", "program": "dft", "known_error": "In our tests on 74 crystals, 83 quadrupole couplings of various elements lay typically 10% from the measured ones, and within 25% four times in five, though small ones can be far off."}, "notes": ["The gradients are for atoms at rest. Vzz is the tensor's principal value of largest size. A coupling is the size of eQVzz/h, for the isotope's tabulated quadrupole moment Q (Stone, IAEA, INDC(NDS)-0833, 2021). A site's number counts its element's sites in the structure's order.", "Spin–orbit coupling is left out, which can move the gradients at and beside Sn and Te. In our tests it moved some heavy elements' by next to nothing, and Bi's in Bi₂Se₃ by over half."], "caution": "Some of these results are doubtful; see the notes after them.", "structure": {"cell": {"a": 7.682, "b": 8.266, "c": 10.599}, "sites": [["Ag", "4e", 0, 0.25, 0.6415], ["Sn", "4c", 0.25, 0.25, 0.25], ["Te", "4a", 0, 0, 0], ["S", "8h", 0, 0.0252, 0.2516], ["S", "8i", 0.232, 0.25, -0.0017]], "relaxed_in": "r²SCAN", "starting_structure": "a calculated one from the Alexandria database"}, "values": {"sites": {"Ag": {"Vzz_1e21_V_per_m2": 2.14, "asymmetry": 0.65}, "Sn": {"Vzz_1e21_V_per_m2": -1.63, "asymmetry": 0.91}, "Te": {"Vzz_1e21_V_per_m2": -27.4, "asymmetry": 0.23}, "S1": {"Vzz_1e21_V_per_m2": 1.6, "asymmetry": 0.58, "Vzz_axis": "at 84° to its shortest bond (to Ag)", "isotope": "33S", "quadrupole_coupling_size_MHz": 2.69, "highest_NQR_line_MHz": 1.42}, "S2": {"Vzz_1e21_V_per_m2": 4.02, "asymmetry": 0.79, "Vzz_axis": "along b", "isotope": "33S", "quadrupole_coupling_size_MHz": 6.74, "highest_NQR_line_MHz": 3.7}}}, "ground_state": {"method": "r²SCAN", "program": "dft", "energy_above_hull_meV_per_atom": 122, "magnetic_order": "none"}, "notes_on_the_results": {"notes": ["By Löwdin's projections, S1's p orbital along the axis of Vzz holds 1.50 electrons, and the two across it 1.57 each on average; S2's p orbital along the axis of Vzz holds 1.46 electrons, and the two across it 1.58 each on average. These counts move charge from anions to cations, so they compare only between sites with like neighbours, and to about 0.03 electron. In our tests an imbalance of under 0.2 electron followed the gradient poorly.", "At Ag, Sn and Te, a coarser mesh of k-points may change the gradient by up to a quarter, or by 0.04 × 10²¹ V/m² where it is small.", "Where the asymmetry is near 1, Vzz's sign and axis say little."]}, "run_times": {"this_property": ["r²SCAN single point with electric field gradients, 2 runs (14 atoms): 11 s (288 k-points) and 14 s (576 k-points) on 16 vCPUs (AMD EPYC).", "r²SCAN single point (14 atoms, 288 k-points): 13 s on 16 vCPUs (AMD EPYC).", "Together these used 10 vCPU-minutes."]}}